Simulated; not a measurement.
{"formula": "Ra3NBr3", "space_group": "C2/m", "property": "relaxed structure and formation energy", "method": {"name": "r²SCAN+rVV10", "program": "dft", "known_error": "On compounds with a large volume per atom in our tests, it missed measured formation enthalpies by 0.06 eV per atom and volumes by 1.7% on average."}, "notes": ["A learned potential took the relaxation's first steps, and DFT finished it. No distortion of lower symmetry was looked for, except any that an order of spins or orbitals brings, so the crystal may be unstable against one.", "The values with spin–orbit coupling rest on a further run, with no atom moved. All the others leave it out.", "The hull is built from a list of measured and predicted phases of these elements, in the same method. Most of those were relaxed by a learned potential and then loosely by DFT, which in a few left the potential's cell as it was.", "A label such as Ra1 counts that element's sites, in the structure's order.", "The formation energy is relative to bcc Ra, N₂ molecules and solid Br₂.", "Our list of phases has no other structure of this formula, so none was compared.", "Nearly all the compounds of Ra from which the hull is built are copies of like elements' compounds, so a missing competing phase is likelier than usual.", "Radium has no stable isotope, so this crystal is radioactive.", "The gap in r²SCAN+rVV10 is typically 20 to 30% too narrow, by our tests."], "structure": {"cell": {"a": 9.293, "b": 13.995, "c": 8.358, "beta": 101.71}, "sites": [["Ra", "4i", 0.1078, 0, 0.3308], ["Ra", "8j", 0.2053, 0.3546, 0.2218], ["N", "4i", 0.1727, 0, 0.6522], ["Br", "4g", 0, 0.1632, 0], ["Br", "4h", 0, 0.2553, 0.5], ["Br", "4i", 0.3924, 0, 0.1442]], "relaxed_in": "r²SCAN+rVV10", "before_relaxation": {"source": "a guess, made by putting other elements into another crystal's structure, with its cell estimated from like compounds, by learned potentials and a fit to DFT's volumes", "space_group": "C2/m", "cell": {"a": 9.356, "b": 14.36, "c": 8.281, "beta": 101.17}, "sites": [["Ra", "4i", 0.1094, 0, 0.3301], ["Ra", "8j", 0.2099, 0.3574, 0.2223], ["N", "4i", 0.1718, 0, 0.6523], ["Br", "4g", 0, 0.1637, 0], ["Br", "4h", 0, 0.2613, 0.5], ["Br", "4i", 0.3994, 0, 0.1486]]}}, "values": {"formation_energy_eV_per_atom": -1.791, "energy_above_hull_meV_per_atom": 30, "cohesive_energy_eV_per_atom": 3.83, "band_gap_eV": 1.19, "gap_is_direct": false, "least_direct_gap_eV": 1.29, "density_g_per_cm3": 5.81, "volume_Å3_per_atom": 38.01, "magnetic_order": "none", "formation_energy_with_spin_orbit_eV_per_atom": -1.788, "band_gap_with_spin_orbit_eV": 1.11, "least_direct_gap_with_spin_orbit_eV": 1.15, "dimensions_of_bonding": 3, "is_polar": false, "nearest_neighbours_Å": {"Ra–N": 2.46, "Ra–Br": 3.33}, "neighbours": {"Ra1": "2 N at 2.63 and 2.64 Å (88° apart), 5 Br (1 at 3.33, 2 at 3.57 and 2 at 4.04 Å) and 1 Ra at 3.78 Å", "Ra2": "1 N at 2.46 Å and 6 Br at 3.50 to 3.63 Å", "N": "4 Ra (2 at 2.46, 1 at 2.63 and 1 at 2.64 Å)", "Br1": "6 Ra (2 at 3.57, 2 at 3.58 and 2 at 3.61 Å)", "Br2": "6 Ra (2 at 3.56, 2 at 3.57 and 2 at 4.04 Å)", "Br3": "5 Ra (1 at 3.33, 2 at 3.50 and 2 at 3.63 Å)"}, "lowest_mixture_of_other_formulas": [{"formula": "Ra2NBr", "space_group": "R-3m", "share_of_atoms": 0.571, "formation_energy_eV_per_atom": -1.304, "structure_is_by_analogy": true}, {"formula": "RaBr2", "space_group": "Pnma", "share_of_atoms": 0.429, "formation_energy_eV_per_atom": -2.511, "structure_is_by_analogy": true}], "energy_above_that_mixture_meV_per_atom": 30}, "notes_on_the_results": {"notes": ["Through its 2 N and 5 Br, Ra1 shares faces with 3 Ra, edges with 7 Ra, and corners with 6 Ra. Through its 1 N and 6 Br, Ra2 shares faces with 3 Ra, edges with 8 Ra, and corners with 6 Ra.", "The relaxed crystal is itself among the listed phases, one built by analogy with a form of Ba₃NBr₃.", "No moments survive from a start with parallel spins.", "The band gap is indirect, from the zone-boundary point k = (0, 1, 0.5) to Γ. The least direct gap lies at Γ. Here k is in the reciprocal axes of the conventional cell."]}, "run_times": {"relaxation_and_ground_state": ["The learned potential PET-MAD, first guess at the structure, which DFT may not use (14 atoms): 10 s on 4 vCPUs (AMD EPYC).", "r²SCAN+rVV10 single point (14 atoms, 3×3×3 k-mesh, spin-polarised): 75 s on 16 vCPUs (Intel Xeon).", "r²SCAN+rVV10 single point (14 atoms, 18 k-points): 67 s on 4 vCPUs (Intel Xeon).", "r²SCAN+rVV10 relaxation, 2 runs (14 atoms): 48 s (80 k-points, 2 steps) and 3.1 min (3×3×3 k-mesh, 12 steps) on 16 vCPUs (Intel Xeon).", "r²SCAN+rVV10 single point with band energies, 2 runs (14 atoms, 3×3×3 k-mesh): 31 s (bands at 27 k-points) and 63 s (bands at 76 k-points) on 16 vCPUs (Intel Xeon).", "r²SCAN+rVV10+SOC single point with band energies (14 atoms, 18 k-points, bands at 11 k-points): 2.5 min on 16 vCPUs (Intel Xeon).", "Together these used 2.6 vCPU-hours."]}}